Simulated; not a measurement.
{"formula": "LaAg2Sb2", "space_group": "Cmcm", "property": "Mössbauer parameters", "of": {"nucleus": "121Sb"}, "method": {"name": "r²SCAN+rVV10", "program": "dft", "known_error": "In our tests its isomer shifts missed 16 measured ones by 0.5 mm/s on average, and its quadrupole couplings missed 83 measured ones of various elements, three of them Sb's, by 10% in the median."}, "notes": ["The parameters are for atoms at rest. Velocities are for the γ ray of 37.13 keV. The coupling is eQVzz, for the ground level's tabulated quadrupole moment Q of −543 mb (Stone, IAEA, INDC(NDS)-0833, 2021). A site's number counts its element's sites in the structure's order.", "The isomer shift is against InSb, from the density at the nucleus by a straight line that is fitted to the measured shifts of 16 sites. In our tests that line put InSb itself at +0.47 mm/s, and not at zero. How well it ranks similar crystals hasn't been tested.", "Spin–orbit coupling is left out, which can move the gradients at and beside Sb. In our tests it moved some heavy elements' by next to nothing, and Bi's in Bi₂Se₃ by over half."], "structure": {"cell": {"a": 4.439, "b": 25.061, "c": 4.412}, "sites": [["La", "4c", 0, 0.1485, 0.25], ["Ag", "4c", 0, 0.5358, 0.25], ["Ag", "4c", 0, 0.9636, 0.25], ["Sb", "4c", 0, 0.3924, 0.25], ["Sb", "4c", 0, 0.7502, 0.25]], "relaxed_in": "r²SCAN+rVV10", "starting_structure": "a calculated one from the Alexandria database"}, "values": {"sites": {"Sb1": {"isomer_shift_mm_per_s": 0.66, "quadrupole_coupling_mm_per_s": -10.19, "Vzz_1e21_V_per_m2": 23.2, "asymmetry": 0.1, "Vzz_axis": "along b"}, "Sb2": {"isomer_shift_mm_per_s": -1.04, "quadrupole_coupling_mm_per_s": 17.09, "Vzz_1e21_V_per_m2": -39.0, "asymmetry": 0.01, "Vzz_axis": "along b"}}, "mean_isomer_shift_mm_per_s": -0.19}, "ground_state": {"method": "r²SCAN+rVV10", "program": "dft", "energy_above_hull_meV_per_atom": 39, "magnetic_order": "none"}, "notes_on_the_results": {"notes": ["By Löwdin's projections, Sb1's valence shell holds 1.61 s and 3.88 p electrons, of which the p orbital along the axis of Vzz holds 1.20 electrons, and the two across it 1.34 each on average; Sb2's valence shell holds 1.66 s and 3.38 p electrons, of which the p orbital along the axis of Vzz holds 1.37 electrons, and the two across it 1.00 each on average. These counts move charge from anions to cations, so they compare only between sites with like neighbours, and to about 0.03 electron. In our tests such counts followed large changes of a gradient, but not always those of about 10%. In a few test crystals an s electron was worth about −19 mm/s of shift, and a p electron +1."]}, "run_times": {"this_property": ["r²SCAN+rVV10 single point with electric field gradients, 2 runs (10 atoms): 21 s (800 k-points) and 31 s (1,600 k-points) on 16 vCPUs (AMD EPYC).", "r²SCAN+rVV10 single point (10 atoms, 384 k-points): 20 s on 16 vCPUs (AMD EPYC).", "Together these used 19 vCPU-minutes."]}}